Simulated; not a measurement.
{"formula": "SrGeSeO6", "space_group": "P-31c", "property": "Bader charges", "method": {"name": "r²SCAN, with Bader's analysis of the density", "program": "our DFT code", "known_error": "In our tests on over 100 crystals, our DFT code's and VASP's mean charges of an element differed by 0.01 e in the median, and by about 0.3 e at most, in perchlorates, where our DFT code's match a calculation with all the electrons."}, "notes": ["A Bader charge is not an oxidation state: in a salt it's usually smaller, and in an alloy it also counts how the atoms share the space.", "Our own script averages the atoms' charges, and gives any maximum of the density on a bond between two like atoms of a non-metal or metalloid to those atoms.", "The remaining notes are on the crystal's structure and ground state.", "The gap in r²SCAN is typically 20 to 30% too narrow, by our tests."], "structure": {"cell": {"a": 4.904, "c": 10.881}, "sites": [["Sr", "2b", 0, 0, 0], ["Ge", "2c", "1/3", "2/3", 0.25], ["Se", "2d", "2/3", "1/3", 0.25], ["O", "12i", 0.0132, 0.3884, 0.6545]], "relaxed_in": "r²SCAN", "starting_structure": "a calculated one from the Alexandria database"}, "values": {"mean_charges_e": {"Sr": 1.72, "Ge": 2.54, "Se": 2.91, "O": -1.19}, "mean_basin_volumes_Å3": {"Sr": 17.4, "Ge": 6.1, "Se": 6.3, "O": 13.9}}, "ground_state": {"method": "r²SCAN", "program": "our DFT code", "energy_above_hull_meV_per_atom": 112, "magnetic_order": "none"}, "run_times": {"this_property": ["Our DFT code, r²SCAN single point with Bader charges (18 atoms, 256 k-points): 38 s on 4 vCPUs (Intel Xeon)."]}}